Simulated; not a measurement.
{"formula": "Th2NpN5", "space_group": "C2/c", "property": "refractive index and optical absorption", "method": {"name": "r²SCAN by independent particles, moved to HSE06's gap, without excitons, local fields, phonons or spin–orbit coupling", "program": "dft", "known_error": "In our tests on 54 crystals with direct gaps over 1.2 eV, it missed the refractive index measured below the gap by 3% on average, while Abbe numbers were about a quarter too high, and absorption near the edge was often only half the measured."}, "notes": ["The onsets share the error of HSE06's gap. In our three tests on gaps that end in an empty f level, HSE06 without spin–orbit coupling lay 0 to 1.1 eV above the measured optical gap.", "Coordinates of k are in the reciprocal axes of the conventional cell.", "The remaining notes are on the crystal's structure and ground state.", "The ground state's two gaps alone don't show whether spin–orbit coupling has inverted the bands.", "With spin–orbit coupling a gap in r²SCAN is usually too narrow, unless the bands are inverted, so it needn't be nearer the real one than the gap without."], "caution": "Some of these results are doubtful; see the notes after them.", "values": {"refractive_index_at_long_wavelengths": 2.96, "electronic_permittivity": 8.75, "refractive_index_at_589_nm": 3.36, "refractive_index_at_589_nm_by_polarisation": {"at 40° from a": 3.34, "along b": 3.34, "at 19° from c": 3.41}, "birefringence_at_long_wavelengths": 0.15, "birefringence_at_589_nm": 0.064, "abbe_number": null, "onset_of_direct_absorption_at_1_per_μm_eV": 1.92, "onset_above_band_gap_eV": 0.02, "onset_of_direct_absorption_at_10_per_μm_eV": 2.56, "direct_absorption_at_589_nm_per_μm": 1.7, "efficiency_of_an_ideal_solar_cell_0.5_μm_thick_by_direct_absorption_percent": 22.6}, "structure": {"cell": {"a": 11.782, "b": 5.646, "c": 7.923, "beta": 110.58}, "sites": [["Th", "8f", 0.1686, 0.4662, 0.3292], ["Np", "4a", 0, 0, 0], ["N", "4e", 0, 0.1714, 0.25], ["N", "8f", 0.1294, 0.2272, 0.0273], ["N", "8f", 0.156, 0.2511, 0.6009]], "relaxed_in": "r²SCAN", "starting_structure": "a calculated one from the Alexandria database"}, "ground_state": {"method": "r²SCAN", "program": "dft", "energy_above_hull_meV_per_atom": 65, "magnetic_order": "none"}, "notes_on_the_results": {"notes": ["Every transition is moved up by 1.14 eV, which makes the least direct gap 1.91 eV, as in HSE06. That is also its band gap.", "The transition across r²SCAN's least direct gap, at the zone-boundary point k = (1, 0, 0), is weak: its Kane energy 2|p|²/m is 0.11 eV, as a mean over polarisations. The first transition at that point whose mean Kane energy is 1 eV or more lies 2.05 eV higher.", "Some polarisation reaches 1 per μm at 1.91 eV, and at 2.24 eV all of them do, a spread of 0.33 eV. The first polarisation lies nearly perpendicular to the bc plane and the last at 16° from c, 65° apart.", "Up to 9 eV, the mean ε₂, smoothed by 0.1 eV, has peaks of 7.5 at 3.4 eV and 9.2 at 5.9 eV.", "Light of 589 nm lies above the direct gap, so the index there is the real part of a complex one, which we haven't tested and which can change fast with the wavelength. The mean index rises by 0.3698 from 656 to 486 nm, for an Abbe number of 6.4, which doesn't count, since the crystal absorbs at or near those wavelengths.", "Sunlight (AM1.5G) offers 16.8 mA/cm² above the band gap of 1.91 eV, of which a film 500 nm thick on a mirror, with no reflection at its front, absorbs 15.3. With only the radiative loss of a perfect absorber with that gap, a film's efficiency would be 22.6%. That is as uncertain as the absorption near the edge.", "The shift exceeds the gap that it corrects, so the strength of the absorption near the edge is uncertain. With an empty 5f shell, the real absorption can begin far under HSE06's gap. UO₃'s begins about 1 eV under it (Wei et al., Chem. Sci. 16, 6744, 2025), and uranyl salts absorb from 2.5 eV (Skrodzki et al., Sci. Rep. 8, 11629, 2018), though our HSE06 gives UO₂F₂ a gap of 5.0 eV. If p, d or f levels of Np form a band edge, spin–orbit coupling mixes them, which can brighten a weak or forbidden transition, though not one that parity forbids, and can shrink the spread between polarisations. r²SCAN misplaces the f levels of Np, so the transitions from or to them are unreliable.", "Spin–orbit coupling, which is left out, narrows the least direct gap by 0.36 eV, and may move the onsets by as much. The absorption at 589 nm could then be much stronger. A solar cell's efficiency could be far from this one.", "The remaining notes are on the crystal's structure and ground state.", "At its size, the gap in r²SCAN is typically 20 to 40% too narrow, by our tests, and can be under half the real one."]}, "run_times": {"this_property": ["HSE06 single point with band energies (16 atoms, 75 k-points, bands at 7 k-points): 6.2 min on 16 vCPUs (Intel Xeon).", "r²SCAN single point with independent-particle optics, 2 runs (16 atoms, 162 k-points): 42 s (1 k-point for the optics, 94 empty bands) and 7.6 min (124 empty bands, k·p interpolation between the k-points) on 16 vCPUs (Intel Xeon).", "Together these used 3.9 vCPU-hours."]}}